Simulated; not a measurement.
{"series": "Guests put into the same voids of amorphous W₄N, in which only the guest changes", "guest": "P", "host": "amorphous W₄N", "what": "One extra P atom, put in turn into each cell's roomiest void and the roomiest that lies 4.5 Å or more from that, and the lowest way that was found out of the place in which it comes to rest. That can be the site of a host atom, which it has pushed away. These are single hops, often uphill or with neighbours moving too, and not a path across the film.", "method": "Plane-wave PAW DFT in our DFT code, in neutral cells at the host's own lattice, with a Gaussian smearing of 0.1 eV and no vibrational terms. r²SCAN relaxed the atoms to about 0.025 eV/Å, and ran climbing-image elastic bands to 0.06, at the one k-point (¼, ¼, ¼) and without the program's default test that a top has only one unstable direction. Its energies are single points with a search for lower electronic states, on a shifted 2×2×2 mesh, with a smooth cutoff centred on 510 eV, and are extrapolated to no smearing. PBEsol and RPBE have the same structures, scaled to the host's volume in that functional, with no relaxation or search of their own, so a very low barrier can come out negative. They start from r²SCAN's state, or for a foreign guest from V to Ni afresh, with a moment on it.", "search": "The learned potential PET-MAD-S 1.6 let the guest fall, up to six times, to any lower state that it found within 2 Å or behind a barrier under 0.3 eV. It then pulled it in up to 16 directions until it rested in a well 2 Å or more away, and relaxed up to six of those paths. r²SCAN ran up to four of the lowest. From r²SCAN's start, another learned potential then made bands to up to 32 points around the guest, and r²SCAN ran up to three of the lowest. Where r²SCAN met a lower start, both searches proposed again from there, for up to six rounds in all. r²SCAN's lowest band from the last start that moves the guest 1.8 Å or more is given, with any that ends in a well preferred.", "definitions": "The solution energy is the cell's with the guest, less the host's and that of an atom of the guest's element. Where the host relaxed to a lower state once the guest was taken out, that state is the reference (host_settled_by_eV). The barrier is the path's top over its start, and the top over the element is the sum of those two. Any settling of the glass along the path counts in its top and end. An element's reference is its crystal, relaxed in each functional: black P, which swells by over 30% in RPBE. A rate is (kT/h) exp(−barrier/kT), with that prefactor assumed, for a guest that is already at the start. It ignores the hop back, and so is no rate of diffusion. Neighbours lie within 0.45 Å of the sum of the two covalent radii. Charges and volumes are Bader's, and are null where the program warned of unstable basins at or beside the guest, and for Be, whose charges proved erratic. Moments are Hirshfeld's, and in a host that is otherwise no magnet a small one on the cell alone may be an artefact. atoms_near lists those within 3.6 Å of the guest, by their x, y and z from it in Å. band is at the one k-point, and gives each image's distance of the guest from its start in Å, and its energy in eV. Of the other bands, an unfinished one was usually stopped as too high, so its top is no saddle, and one to no well ends under 0.05 eV below its top. band's_warnings are the program's own codes. estimated_change_at_a_relaxed_volume_eV comes from the pressures and the bulk modulus, and isn't included in any value.", "lab_check": "This missed its check. It rests on three loose measurements of Cu's activation energy, with a mark of 25% on average. The last probably includes the energy of solution, and our mean top over the element is 58% under it. We found no value that we could use for amorphous Ta–N, Ta–Si–N, Ti–Si–N, W–N or a carbide. In 32 scored cases in metallic glasses the same barrier was on average 53% off, and too low in all. So these single hops' barriers and rates shouldn't be taken for those of long-range diffusion. No solution energy was checked.", "known_errors": "Sites differ, so in nitrides and carbides a case's mean solution energy has a standard error of about 0.24 eV (34% of its typical size), and its mean barrier one of 0.23 eV (18%). In other hosts those are 0.16 eV (26%) and 0.18 eV (16%). A missed path leaves a barrier too high, and a missed site leaves a solution energy too high and usually its barrier too low. A settling of the glass that no run exposed counts as binding, and leaves a solution energy too low. The later rounds of the search lowered the first round's top by over 0.1 eV in 161 of 791 voids. In 5% of hops the motion across the top is chiefly the host's, so the barrier of the guest's own step may differ. In 15 cases, a search twice as hard from another seed moved 90 solution energies by a mean of 0.24 eV (31% of their mean size): 22 down and 14 up by over 0.1 eV, and at worst by 2.0. It moved 88 barriers by a mean of 0.29 eV (22% of their mean size): 22 down and 24 up by over 0.1 eV, and at worst by 2.5. It moved those 15 cases' mean barriers by a mean of 0.16 eV (12% of their mean size). Going from the one k-point to the mesh moved 1309 barriers of voids and vacancies by a mean of 0.05 eV (5% of their mean size), and a 3×3×3 mesh then moved 16 voids' barriers by a mean of 0.02 eV (1% of their mean size). VASP's r²SCAN, on the same structures, differed from 23 barriers by a mean of 0.005 eV (0.5% of their mean size). The test of a top's order left 13 voids' barriers unchanged, 12 of them in metallic glasses. Three more, in trial cells of nitrides, gave no comparison, as the repeat found a lower start. No larger cell was tried.", "the_host": {"cells": "3 periodic cells with no surface, chosen from four or five for a low energy and no strong Bragg peak, though so small a cell can be partly ordered or demixed. Learned potentials quenched them from the melt (NEP89, under 1 GPa, at about 200 and 600 K/ps; PET-MAD-S 1.6 at about 1000 K/ps), with springs to keep hot anions from pairing. The learned PET-MAD-S 1.6 annealed each briefly and kept whichever of 550 or more local disturbances, swaps of unlike atoms among them, lowered it, and r²SCAN relaxed it to about zero stress. Such a glass can still settle further, and a deposited film can be more porous, less pure or crystalline.", "atoms_in_a_cell": {"N": 20, "W": 80}, "in_r²SCAN_without_spin": {"density_g_cm3": 17.42, "one_cell's_rough_bulk_modulus_GPa": 300, "states_at_the_Fermi_level_per_eV_and_atom": 0.53, "mean_Bader_charges_e": {"N": -1.56, "W": 0.39}}}, "over_the_voids": {"solution_energy_eV": {"count": 6, "mean": {"PBEsol": -0.97, "RPBE": -0.63}, "r²SCAN's_range": [-2.07, 0.05], "r²SCAN's_standard_error": 0.32, "methods'_agreement_beyond_0.05_eV": {"on_each_member's_sign": {"agree": 4, "disagree": 1, "too_close_to_tell": 1}, "on_each_pair's_order": {"agree": 13, "disagree": 0, "too_close_to_tell": 2}}}, "barrier_eV": {"count": 6, "mean": {"r²SCAN": 1.53, "PBEsol": 1.55, "RPBE": 1.43}, "r²SCAN's_range": [0.29, 3.02], "r²SCAN's_standard_error": 0.37, "methods'_agreement_beyond_0.05_eV": {"on_each_member's_sign": {"agree": 6, "disagree": 0}, "on_each_pair's_order": {"agree": 15, "disagree": 0}}}, "top_over_the_element_eV": {"count": 6, "mean": {"r²SCAN": 0.89, "RPBE": 0.8}, "r²SCAN's_range": [0.34, 1.45], "r²SCAN's_standard_error": 0.16, "methods'_agreement_beyond_0.05_eV": {"on_each_member's_sign": {"agree": 6, "disagree": 0}, "on_each_pair's_order": {"agree": 11, "disagree": 0, "too_close_to_tell": 4}}}}, "voids": [{"cell": 1, "solution_energy_eV": {"r²SCAN": -2.07, "PBEsol": -2.48, "RPBE": -2.09}, "barrier_eV": {"r²SCAN": 3.02, "PBEsol": 2.95, "RPBE": 2.79}, "top_over_the_element_eV": {"r²SCAN": 0.95, "PBEsol": 0.46, "RPBE": 0.7}, "end_over_start_eV": {"r²SCAN": 2.74, "PBEsol": 2.78, "RPBE": 2.57}, "log10_of_the_hop's_rate_per_s": {"100 °C": {"r²SCAN": -27.8, "PBEsol": -26.9, "RPBE": -24.7, "spread": 3.1}, "400 °C": {"r²SCAN": -9.4, "PBEsol": -8.9, "RPBE": -7.7, "spread": 1.7}}, "in_r²SCAN": {"start's_distance_from_the_void_Å": 1.8, "at_the_start": {"neighbours": {"W": {"count": 9, "shortest_Å": 2.39, "mean_Å": 2.56}}, "charge_e": -1.31, "volume_Å³": 14.7, "moment_μB": 0.0, "atoms_near": "W -0.27 -1.76 -1.60; W -0.05 2.39 0.30; W -2.41 0.26 0.19; W 1.98 0.37 1.47; W 1.67 0.87 -1.65; W 1.77 -1.80 0.00; W -0.68 0.13 2.47; W -1.23 0.99 -2.26; W -1.90 -2.17 0.86; N -0.84 -1.92 2.65"}, "host_atoms_displaced_over_1_Å_at_the_start": {"N": 3, "W": 2}, "rise_in_the_cell's_pressure_on_insertion_GPa": 1.93, "estimated_change_at_a_relaxed_volume_eV": {"solution_energy": -0.06, "barrier": -0.07}, "at_the_top": {"neighbours": {"W": {"count": 9, "shortest_Å": 2.27, "mean_Å": 2.6}}, "charge_e": -1.01, "volume_Å³": 13.4, "moment_μB": 0.0}, "moving_most_across_the_top": "the guest", "at_the_end": {"neighbours": {"W": {"count": 9, "shortest_Å": 2.24, "mean_Å": 2.6}}, "charge_e": -1.1, "volume_Å³": 13.6, "moment_μB": 0.0}, "jump_Å": 3.68, "neighbours_left_behind": 6, "other_atoms_that_moved_over_1_Å": ["W 1.4", "W 1.0"], "band": [[0.0, 0.0], [0.0, 0.19], [0.1, 0.2], [0.6, 0.84], [1.5, 1.54], [1.6, 1.7], [1.6, 2.12], [1.9, 2.52], [2.4, 2.71], [3.1, 3.14], [3.7, 2.9]], "other_bands'_tops_eV": ["3.33", "3.93", "3.33 (unfinished)", "3.75 (unfinished)", "3.92 (unfinished)"], "moved_with_spin": false, "rise_in_the_cell's_pressure_from_start_to_top_GPa": 0.96}}, {"cell": 1, "solution_energy_eV": {"r²SCAN": -0.88, "PBEsol": -1.06, "RPBE": -0.73}, "barrier_eV": {"r²SCAN": 1.96, "PBEsol": 1.86, "RPBE": 1.78}, "top_over_the_element_eV": {"r²SCAN": 1.08, "PBEsol": 0.79, "RPBE": 1.05}, "end_over_start_eV": {"r²SCAN": 1.1, "PBEsol": 1.09, "RPBE": 0.89}, "log10_of_the_hop's_rate_per_s": {"100 °C": {"r²SCAN": -13.6, "PBEsol": -12.2, "RPBE": -11.1, "spread": 2.5}, "400 °C": {"r²SCAN": -1.5, "PBEsol": -0.8, "RPBE": -0.2, "spread": 1.3}}, "in_r²SCAN": {"start's_distance_from_the_void_Å": 3.2, "at_the_start": {"neighbours": {"W": {"count": 8, "shortest_Å": 2.35, "mean_Å": 2.51}}, "charge_e": -1.28, "volume_Å³": 14.8, "moment_μB": 0.0, "atoms_near": "W 1.72 1.58 0.29; W -0.75 1.22 1.94; W -0.75 -1.79 1.44; W 0.27 -1.98 -1.41; W -0.49 0.49 -2.40; W -2.49 -0.40 -0.37; W 2.20 -1.29 0.29; W -1.19 2.49 -0.86; N 1.11 -0.73 -2.81; W 1.98 0.28 2.77; N 0.80 3.30 -0.56; N -2.79 -1.50 1.40"}, "host_atoms_displaced_over_1_Å_at_the_start": {"W": 1}, "rise_in_the_cell's_pressure_on_insertion_GPa": 2.51, "estimated_change_at_a_relaxed_volume_eV": {"solution_energy": -0.1, "barrier": -0.01}, "at_the_top": {"neighbours": {"W": {"count": 8, "shortest_Å": 2.27, "mean_Å": 2.59}}, "charge_e": -1.04, "volume_Å³": 14.5, "moment_μB": 0.0, "atoms_near": "W -1.72 0.66 1.34; W 0.72 0.90 -1.97; W 1.52 -1.60 -0.84; W 0.47 -1.28 1.99; W 2.02 1.23 0.62; W -1.21 -1.39 -2.19; N -1.62 -1.21 2.13; W -0.19 2.94 -0.33; N -2.22 2.19 0.01; W 0.25 1.57 2.69; N -2.49 -1.83 -0.47; W -1.97 1.51 -1.95; N 2.28 -0.42 -2.28; W -0.69 -3.24 -0.33"}, "moving_most_across_the_top": "the guest", "at_the_end": {"neighbours": {"W": {"count": 7, "shortest_Å": 2.34, "mean_Å": 2.51}}, "charge_e": -1.06, "volume_Å³": 15.6, "moment_μB": 0.0}, "jump_Å": 2.22, "neighbours_left_behind": 4, "other_atoms_that_moved_over_1_Å": ["N 1.9", "W 1.2", "W 1.2"], "band": [[0.0, 0.0], [0.0, 0.12], [0.1, 0.29], [0.1, 0.7], [0.7, 1.63], [1.3, 1.98], [1.8, 1.63], [1.8, 1.89], [2.2, 1.59], [2.2, 1.09]], "other_bands'_tops_eV": ["2.34", "2.44 (unfinished)", "2.60 (unfinished)", "2.60 (unfinished)", "3.15 (unfinished)"], "moved_with_spin": false, "rise_in_the_cell's_pressure_from_start_to_top_GPa": 0.16}}, {"cell": 2, "doubts": ["Some of these results are doubtful; see the notes after them."], "solution_energy_eV": {"r²SCAN": 0.05, "PBEsol": -0.18, "RPBE": 0.12}, "barrier_eV": {"r²SCAN": 0.29, "PBEsol": 0.25, "RPBE": 0.23}, "top_over_the_element_eV": {"r²SCAN": 0.34, "PBEsol": 0.08, "RPBE": 0.35}, "end_over_start_eV": {"r²SCAN": 0.12, "PBEsol": 0.17, "RPBE": 0.23}, "log10_of_the_hop's_rate_per_s": {"100 °C": {"r²SCAN": 9.0, "PBEsol": 9.5, "RPBE": 9.8, "spread": 0.8}, "400 °C": {"r²SCAN": 11.0, "PBEsol": 11.2, "RPBE": 11.4, "spread": 0.4}}, "host_settled_by_eV": {"r²SCAN": 0.21}, "in_r²SCAN": {"start's_distance_from_the_void_Å": 1.0, "at_the_start": {"neighbours": {"W": {"count": 9, "shortest_Å": 2.24, "mean_Å": 2.61}}, "charge_e": -1.05, "volume_Å³": 13.9, "moment_μB": 0.0, "atoms_near": "W -1.05 -1.46 -1.35; W 1.52 -0.04 1.79; W 0.91 2.22 0.21; W -1.90 1.42 -0.48; W 2.16 -0.07 -1.20; W -0.37 -2.17 1.41; N -1.89 1.24 1.63; N 0.44 1.69 2.20; W 0.04 1.59 -2.37; W -2.62 -0.57 1.30; W 1.90 -2.46 -0.02; W -0.95 0.43 3.37"}, "host_atoms_displaced_over_1_Å_at_the_start": {"W": 1}, "rise_in_the_cell's_pressure_on_insertion_GPa": 2.6, "estimated_change_at_a_relaxed_volume_eV": {"solution_energy": -0.19, "barrier": 0.01}, "at_the_top": {"neighbours": {"W": {"count": 8, "shortest_Å": 2.25, "mean_Å": 2.54}}, "charge_e": -1.04, "volume_Å³": 13.9, "moment_μB": 0.0, "atoms_near": "W -0.95 -1.42 -1.46; W 1.61 0.00 1.67; W -1.85 1.44 -0.56; W 0.99 2.25 -0.02; W 2.15 -0.08 -1.31; W -0.35 -2.18 1.31; N -1.74 1.23 1.59; W -2.56 -0.55 1.21; N 0.84 2.06 1.90; W 0.05 1.53 -2.50; W 1.93 -2.48 -0.12; W -0.99 0.37 3.37"}, "moving_most_across_the_top": "N, 2.9 Å from the guest", "at_the_end": {"neighbours": {"W": {"count": 8, "shortest_Å": 2.39, "mean_Å": 2.55}}, "charge_e": -1.13, "volume_Å³": 14.9, "moment_μB": 0.0}, "jump_Å": 2.3, "neighbours_left_behind": 5, "other_atoms_that_moved_over_1_Å": ["N 2.7", "N 1.9", "W 1.2"], "band": [[0.0, 0.0], [0.1], [0.2, -0.08], [0.2, 0.03], [0.7, 0.37], [1.1, -0.61], [1.2, -0.82], [1.3, -0.49], [1.3, -0.01], [1.6, 0.05], [2.3, 0.14]], "band's_warnings": ["neb_end_point"], "other_bands'_tops_eV": ["1.14", "1.58", "1.58 (unfinished)", "1.72 (unfinished)"], "moved_with_spin": false, "rise_in_the_cell's_pressure_from_start_to_top_GPa": -0.07}, "notes_on_the_results": {"doubts": ["Between its ends the band dips 0.8 eV below both, so the barrier isn't that of leaving the lowest state on the way."]}}, {"cell": 2, "solution_energy_eV": {"r²SCAN": -0.01, "PBEsol": -0.37, "RPBE": -0.25}, "barrier_eV": {"r²SCAN": 1.46, "RPBE": 1.39}, "top_over_the_element_eV": {"r²SCAN": 1.45, "PBEsol": 1.27, "RPBE": 1.14}, "end_over_start_eV": {"r²SCAN": 1.09, "PBEsol": 1.27, "RPBE": 1.1}, "log10_of_the_hop's_rate_per_s": {"100 °C": {"r²SCAN": -6.9, "PBEsol": -9.3, "RPBE": -5.9, "spread": 3.4}, "400 °C": {"r²SCAN": 2.2, "PBEsol": 0.9, "RPBE": 2.7, "spread": 1.8}}, "in_r²SCAN": {"start's_distance_from_the_void_Å": 0.8, "at_the_start": {"neighbours": {"W": {"count": 7, "shortest_Å": 2.44, "mean_Å": 2.58}}, "charge_e": -0.99, "volume_Å³": 15.7, "moment_μB": 0.0, "atoms_near": "W -1.99 0.30 1.37; W 0.19 1.97 -1.49; W -0.27 -2.41 -0.67; W -1.70 -0.24 -1.85; W 0.37 -1.76 1.79; W 1.99 0.32 1.60; N 2.74 0.47 -0.26; N -0.77 1.59 2.24; N -0.04 -1.45 -2.54; W 2.48 -1.56 -0.49; N -2.22 -1.92 -0.70; W -0.71 3.10 0.89; W 2.65 0.58 -2.28"}, "host_atoms_displaced_over_1_Å_at_the_start": {"N": 2, "W": 1}, "rise_in_the_cell's_pressure_on_insertion_GPa": 4.08, "estimated_change_at_a_relaxed_volume_eV": {"solution_energy": -0.26, "barrier": -0.15}, "at_the_top": {"neighbours": {"W": {"count": 6, "shortest_Å": 2.28, "mean_Å": 2.52}}, "charge_e": -0.81, "volume_Å³": 15.6, "moment_μB": 0.0, "atoms_near": "W -0.58 0.60 -2.12; W 1.46 -1.38 1.09; W -1.67 1.62 0.48; W 2.22 0.87 -0.50; N -1.68 -0.10 1.80; N 2.11 -1.22 -0.80; W 0.00 0.65 2.58; W -2.78 -1.19 0.57; N 1.94 -0.04 2.58; W 0.68 2.90 1.28; W 0.36 2.97 -1.30; N 2.56 2.21 1.14; W 2.03 -0.91 -2.80"}, "moving_most_across_the_top": "the guest", "at_the_end": {"neighbours": {"W": {"count": 7, "shortest_Å": 2.31, "mean_Å": 2.45}}, "charge_e": -1.07, "volume_Å³": 14.8, "moment_μB": 0.0}, "jump_Å": 2.56, "neighbours_left_behind": 5, "other_atoms_that_moved_over_1_Å": [], "band": [[0.0, 0.0], [0.0, 0.03], [0.1, 0.14], [0.2, 0.34], [0.5, 0.6], [0.9, 0.97], [1.3, 1.45], [1.8], [2.2, 1.5], [2.5, 1.31], [2.6, 1.28]], "other_bands'_tops_eV": ["1.64", "1.66", "2.16 (unfinished)", "2.16 (unfinished)", "2.30 (unfinished)", "2.30 (unfinished)"], "moved_with_spin": false, "rise_in_the_cell's_pressure_from_start_to_top_GPa": 1.1}}, {"cell": 3, "solution_energy_eV": {"PBEsol": -0.66, "RPBE": -0.3}, "barrier_eV": {"r²SCAN": 1.32, "PBEsol": 1.47, "RPBE": 1.24}, "top_over_the_element_eV": {"r²SCAN": 0.9, "PBEsol": 0.81, "RPBE": 0.94}, "end_over_start_eV": {"r²SCAN": 0.63, "PBEsol": 0.7, "RPBE": 0.55}, "log10_of_the_hop's_rate_per_s": {"100 °C": {"r²SCAN": -4.9, "PBEsol": -6.9, "RPBE": -3.9, "spread": 3.0}, "400 °C": {"r²SCAN": 3.3, "PBEsol": 2.2, "RPBE": 3.9, "spread": 1.7}}, "host_settled_by_eV": {"r²SCAN": 0.07}, "in_r²SCAN": {"start's_distance_from_the_void_Å": 2.1, "at_the_start": {"neighbours": {"W": {"count": 8, "shortest_Å": 2.32, "mean_Å": 2.57}}, "charge_e": -0.9, "volume_Å³": 14.2, "moment_μB": 0.0, "atoms_near": "N -1.72 0.84 -1.26; W 1.23 -1.26 -1.51; W 1.68 1.67 -0.07; W -0.51 0.71 2.21; N -1.97 -1.44 0.61; W 1.92 -0.59 1.53; W -0.18 -2.24 1.18; W -0.08 1.07 -2.56; W -2.76 0.44 0.48; W -1.01 2.63 -0.44; N -0.16 -0.92 -3.07"}, "host_atoms_displaced_over_1_Å_at_the_start": {}, "rise_in_the_cell's_pressure_on_insertion_GPa": 2.06, "estimated_change_at_a_relaxed_volume_eV": {"solution_energy": -0.02, "barrier": -0.09}, "at_the_top": {"neighbours": {"W": {"count": 7, "shortest_Å": 2.26, "mean_Å": 2.58}}, "charge_e": -0.95, "volume_Å³": 16.7, "moment_μB": 0.0, "atoms_near": "W -0.12 1.73 1.45; W 0.01 -1.79 -1.39; W 2.37 -0.63 0.77; W 2.05 0.30 -1.60; W -1.90 0.87 -1.59; W 0.22 -0.73 2.66; W 0.43 2.27 -1.86; N -1.89 -1.11 -2.14; W 0.78 -2.98 1.18; N -3.36 0.70 -0.19; W 2.14 2.70 0.32"}, "moving_most_across_the_top": "the guest", "at_the_end": {"neighbours": {"W": {"count": 8, "shortest_Å": 2.31, "mean_Å": 2.56}}, "charge_e": -1.25, "volume_Å³": 15.2, "moment_μB": 0.0}, "jump_Å": 2.97, "neighbours_left_behind": 5, "other_atoms_that_moved_over_1_Å": [], "band": [[0.0, 0.0], [0.5, 0.53], [1.1, 0.54], [1.6, 0.43], [1.7, 0.68], [2.0, 1.31], [2.5, 0.89], [2.9, 0.34], [3.1, -0.17], [3.2, 0.44], [3.0, 0.67]], "band's_warnings": ["neb_end_point"], "other_bands'_tops_eV": ["1.36", "1.56 (unfinished)", "1.60 (unfinished)", "2.33 (unfinished)"], "moved_with_spin": false, "rise_in_the_cell's_pressure_from_start_to_top_GPa": 1.45}}, {"cell": 3, "barrier_eV": {"RPBE": 1.18}, "end_over_start_eV": {"PBEsol": 1.09, "RPBE": 1.07}, "log10_of_the_hop's_rate_per_s": {"100 °C": {"r²SCAN": -2.8, "PBEsol": -2.7, "RPBE": -3.1, "spread": 0.4}, "400 °C": {"r²SCAN": 4.5, "PBEsol": 4.5, "RPBE": 4.3, "spread": 0.2}}, "in_r²SCAN": {"start's_distance_from_the_void_Å": 0.7, "at_the_start": {"neighbours": {"W": {"count": 10, "shortest_Å": 2.36, "mean_Å": 2.74}}, "charge_e": -1.05, "volume_Å³": 15.5, "moment_μB": 0.0, "atoms_near": "W 0.77 -2.20 0.33; W 1.25 1.56 -1.49; W -1.30 2.13 -0.31; W 0.66 1.81 1.62; W 2.73 -0.04 0.11; N -2.31 -0.76 -1.36; W -1.92 0.60 1.97; W 0.91 -1.24 -2.48; W -1.36 0.58 -2.52; W 1.11 -0.67 2.71; W -2.65 -1.55 0.48; N 2.52 0.71 1.97; W -1.29 -2.42 -1.80"}, "host_atoms_displaced_over_1_Å_at_the_start": {"N": 2}, "rise_in_the_cell's_pressure_on_insertion_GPa": 1.75, "estimated_change_at_a_relaxed_volume_eV": {"solution_energy": -0.04, "barrier": -0.01}, "at_the_top": {"neighbours": {"W": {"count": 6, "shortest_Å": 2.28, "mean_Å": 2.51}}, "charge_e": -1.05, "volume_Å³": 16.1, "moment_μB": 0.0, "atoms_near": "W -0.35 -1.07 -1.99; W -0.22 2.32 0.14; W 1.29 0.56 1.91; W -0.38 -1.77 1.57; W 2.02 -1.49 -0.31; W -2.52 1.13 -1.46; W 2.37 2.06 -0.41; W 1.85 0.35 -2.64; W -2.45 -2.02 -0.73; N -3.34 -0.24 -0.26"}, "moving_most_across_the_top": "the guest", "at_the_end": {"neighbours": {"W": {"count": 7, "shortest_Å": 2.28, "mean_Å": 2.46}}, "charge_e": -1.23, "volume_Å³": 15.5, "moment_μB": 0.0}, "jump_Å": 2.29, "neighbours_left_behind": 6, "other_atoms_that_moved_over_1_Å": [], "band": [[0.0, 0.0], [0.3, 0.22], [0.6, 0.36], [1.5, 1.12], [1.6, 1.15], [1.8, 1.2], [2.3, 1.02]], "other_bands'_tops_eV": ["1.20", "1.22", "1.62 (unfinished)", "1.62 (unfinished)", "2.35 (unfinished)"], "moved_with_spin": false, "rise_in_the_cell's_pressure_from_start_to_top_GPa": 0.21}}], "run_times": ["a search for paths on the learned potential PET-MAD-S 1.6 (101 atoms): 7,578 s on 16 vCPUs (Intel Xeon).", "r²SCAN relaxations and elastic bands in our DFT code, for a guest in a void, 19 runs (101 atoms): 34 to 125 s each on one H100.", "searches for saddles and their ends with a learned potential, and not DFT, 9 runs (101 atoms): 56 to 113 s each on one shared H100.", "a search for paths on the learned potential PET-MAD-S 1.6, 4 runs (101 atoms): 1,726 to 2,347 s each on 4 vCPUs (AMD EPYC, Intel Xeon).", "searches for lower electronic states, and single points in r²SCAN, PBEsol and RPBE, in our DFT code, 8 runs (100 to 101 atoms): 30 to 96 s each on one H100.", "r²SCAN relaxation of an element's crystal in our DFT code (4 atoms): 27 s on 8 vCPUs (AMD EPYC).", "PBEsol relaxation of an element's crystal in our DFT code (4 atoms): 21 s on 8 vCPUs (AMD EPYC).", "RPBE relaxation of an element's crystal in our DFT code (4 atoms): 36 s on 8 vCPUs (AMD EPYC).", "searches for lower electronic states, and single points in r²SCAN, PBEsol and RPBE, in our DFT code, 3 runs (100 atoms): 28 to 32 s each on one H200."]}